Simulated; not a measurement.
{"formula": "CuCdAlTe3", "space_group": "Cm", "property": "lattice thermal conductivity", "of": {"temperature_K": 600}, "method": {"name": "the phonons' Boltzmann equation with three-phonon, four-phonon and isotope scattering, and wave-like tunnelling between branches, on forces from r²SCAN+rVV10", "program": "The DFT code, phono3py 4.13 and FourPhonon 1.3, with our own scripts for the force constants", "known_error": "In our tests near 300 K, some in PBEsol, crystals that were too anharmonic for this method or had imaginary modes came out at 0.3 to 4 times the measured value."}, "notes": ["The crystal is taken as perfectly ordered, and any mixing of its elements on one kind of site, as in a solid solution, would usually lower the conductivity, and greatly if their masses differ widely.", "An element's sites are numbered in the order in which the structure lists them.", "Wavevectors q are in the reciprocal axes of the conventional cell.", "The values leave out spin–orbit coupling.", "The remaining notes are on the crystal's structure and ground state.", "r²SCAN+rVV10 puts Cu's and Ag's filled d levels too high, so such a compound's gap is typically 0.6 to 1.1 eV too narrow, and can close."], "caution": "Some of these results are doubtful; see the notes after them.", "structure": {"cell": {"a": 14.451, "b": 4.342, "c": 6.21, "beta": 115.33}, "sites": [["Cu", "2a", 0, 0, 0], ["Cd", "2a", 0.3326, 0, 0.3168], ["Al", "2a", 0.6598, 0, 0.6341], ["Te", "2a", 0.1513, 0, 0.8802], ["Te", "2a", 0.5046, 0, 0.2199], ["Te", "2a", 0.8347, 0, 0.606]], "relaxed_in": "r²SCAN+rVV10", "starting_structure": "a calculated one, made by putting other elements into a structure from the Materials Project or the Crystallography Open Database and relaxing it with the learned potential PET-OMat"}, "values": {"conductivity_W_per_m_K": null}, "ground_state": {"method": "r²SCAN+rVV10", "program": "dft", "energy_above_hull_meV_per_atom": 16, "magnetic_order": "none"}, "notes_on_the_results": {"notes": ["The conductivity isn't settled, since in displacements as large as thermal motion's at 600 K the cubic forces are 30.2% of the harmonic ones, and we trust force constants of the lattice at rest only up to 30%. Its phonons' widths are on average 4.0% of their frequencies. The fitted force constants give no imaginary phonon.", "The solution itself came to 2.36 W/(m K), as a mean over directions. That and the figures below may be far off, and count as no values. In our tests, crystals that were too anharmonic mostly came out at 0.4 to 0.9 times their measured conductivities, but CuI at 4 times. The force constants were fitted to the forces in 244 randomly displaced supercells, with Born charges found by perturbation theory with r²SCAN.", "By direction, the solution came to 2.14 W/(m K) along a, 2.68 along b and 2.22 along c.", "The heat capacity is 1.39 MJ/(m³ K). In displacements as large as classical thermal motion's, the cubic forces are 30% of the harmonic ones. The strongest bonds set that figure, which says little of a loosely held atom. Over all the modes, most of which carry little heat, the phonons' widths are on average 4.0% of their frequencies, and would be 2.0% without four-phonon scattering. Four-phonon collisions make 30% of the scattering of those that carry the heat.", "Half of the heat is carried by phonons below 25 cm⁻¹, and nine tenths below 79, in a spectrum that reaches 342 and whose widest gap runs from 185 to 252. Half is carried by free paths of over 58 nm, in modes that hold 0.63% of the heat capacity. Half is carried by phonons that are faster than 1.8 km/s, and half by those that live longer than 30 ps. These medians follow whichever modes still carry the heat, so more scattering can raise them.", "By frequency, in steps of 20 cm⁻¹ from zero, the shares of the heat are 38, 35, 11, 6, 4 and 2%, with 4% above 120. By branch, counted from the lowest at each wavevector, the first 6 carry 30, 29, 17, 6, 2 and 3%, and the other 12 together 12%.", "These are the 8 modes with the largest shares of the heat on this mesh of 2,210 wavevectors, each with its number of equivalent wavevectors, its frequency, speed and lifetime, and their joint share: branch 2 at q = (0, 0, 1/13), ×2, 9 cm⁻¹, 2.1 km/s, 330 ps, 2.3%; branch 2 at q = (0, 1/17, 0), ×2, 10 cm⁻¹, 2.2 km/s, 260 ps, 2.1%; branch 3 at q = (1/5, 0, 0), ×2, 20 cm⁻¹, 3.8 km/s, 69 ps, 1.8%; branch 1 at q = (0, 0, 1/13), ×2, 9 cm⁻¹, 2.2 km/s, 210 ps, 1.7%; branch 3 at q = (0, 0, 1/13), ×2, 17 cm⁻¹, 3.9 km/s, 68 ps, 1.7%; branch 3 at q = (0, 1/17, 1/13), ×4, 25 cm⁻¹, 3.8 km/s, 39 ps, 1.6%; branch 2 at q = (0, 1/17, 1/13), ×4, 13 cm⁻¹, 2.3 km/s, 100 ps, 1.6%; branch 3 at q = (0, 1/17, 0), ×2, 18 cm⁻¹, 3.7 km/s, 68 ps, 1.6%. The modes nearest Γ also stand for the longer waves that the mesh misses, so their shares, and those of the lowest frequencies, depend on the mesh. The four-phonon rates are sampled at random, so the lifetime and share of a mode that is scattered mostly that way can be far off.", "It would be 47% higher without four-phonon scattering, 1% higher with one isotope of each element, and 1% lower by relaxation times, which treat every collision as resisting the flow. Tunnelling between modes gives 4% of it, or 0.08 W/(m K), which is left out of the shares of the heat above. Our own correction for the longest sound waves, which phono3py's mesh samples poorly, gives 13% of the conductivity. In grains of 100 nm, whose walls scatter every phonon, it is 1.42 W/(m K), or 60% as much. Of the heat in those grains, tunnelling aside, half is carried below 37 cm⁻¹ and nine tenths below 100, and the lowest three branches carry 62%. With the bulk crystal's tunnelling, the conductivity within such a grain is 1.22 W/(m K) along a, 1.80 along b and 1.21 along c. Tunnelling isn't calculated again for the mean values without four-phonon scattering, with one isotope of each element and in grains, but is held at 0.08 W/(m K).", "By the fitted force constants, the lowest optical mode at Γ is 40 cm⁻¹, moving the atoms mostly along b, with 50% of its kinetic energy on Te (28% on Te2 and 20% on Te3), 32% on Cd and 18% on Cu; and the lowest mode of the waves that double the cell, at the zone-boundary point q = (1, 0, 0), is 30 cm⁻¹, moving the atoms mostly along b, with 51% of its kinetic energy on Te (37% on Te3 and 11% on Te1) and 44% on Cd. Under 40 cm⁻¹ the fit can be off by tens of cm⁻¹, and can hide a weak instability.", "A separate calculation of its harmonic spectrum, by frozen waves, found no imaginary mode at its own wavevectors."]}, "run_times": {"this_property": ["Drawing of randomly displaced supercells: 1 s on 4 vCPUs (AMD EPYC).", "r²SCAN+rVV10 single point, 172 runs: from 9 s (30 atoms, 9 k-points) to 22 s (30 atoms, 24 k-points) on 16 vCPUs (AMD EPYC), summing to 33 min.", "r²SCAN+rVV10 single point, 76 runs: from 14 s (18 atoms, 12 k-points) to 27 s (18 atoms, 18 k-points) on 4 vCPUs (AMD EPYC), summing to 26 min.", "r²SCAN DFPT permittivity and Born charges with their ground state (6 atoms, 135 k-points, further k-points of its own for the field's response): 32 s on 16 vCPUs (AMD EPYC).", "phono3py and FourPhonon, phonon Boltzmann transport with three-phonon scattering and randomly sampled four-phonon processes, after a fit of force constants to given forces (6 atoms, 2,210 three-phonon q-points): 6.9 min on 16 vCPUs (AMD EPYC).", "Together these used 13 vCPU-hours."]}}